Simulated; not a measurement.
{"formula": "Sc3AgC", "space_group": "I4/mcm", "property": "relaxed structure and formation energy", "method": {"name": "r²SCAN", "program": "dft", "known_error": "On alloys and other crystals with few anions or none in our tests, it missed measured formation enthalpies by 0.05 eV per atom and volumes by 1.5% on average. Its competing phases and elements may have used any of our builds. Put on one zero, their energies agreed within 0.13 meV per atom in nine of ten, but about one magnetic run in fifty ended in another state."}, "notes": ["A learned potential took the relaxation's first steps, and DFT finished it. No distortion of lower symmetry was looked for, except any that an order of spins or orbitals brings, so the crystal may be unstable against one.", "The hull is built from a list of measured and predicted phases of these elements, in the same method. Most of those were relaxed by a learned potential and then loosely by DFT, which in a few left the potential's cell as it was.", "In our tests the cohesive energies of 22 transition metals missed by 0.4 eV per atom on average, and a compound carries its elements' errors in proportion.", "The states at the Fermi level are averaged over about 0.1 eV.", "A label such as Sc1 counts that element's sites, in the structure's order.", "The formation energy is relative to hcp Sc (ferromagnetic in r²SCAN, unlike the real metal; the moments lower that metal by about 40 meV per Sc atom), fcc Ag and graphite."], "caution": "Some of these results are doubtful; see the notes after them.", "structure": {"cell": {"a": 6.328, "c": 9.102}, "sites": [["Sc", "4a", 0, 0, 0.25], ["Sc", "8h", 0.2025, 0.7025, 0], ["Ag", "4b", 0, 0.5, 0.25], ["C", "4c", 0, 0, 0]], "relaxed_in": "r²SCAN", "before_relaxation": {"source": "a calculated one from the Open Quantum Materials Database", "space_group": "C2/c", "cell": {"a": 11.105, "b": 6.351, "c": 6.347, "beta": 124.7}, "sites": [["Sc", "4e", 0, 0.7322, 0.25], ["Sc", "8f", 0.2412, 0.0448, 0.2861], ["Ag", "4e", 0, 0.2528, 0.25], ["C", "4c", 0.25, 0.25, 0]]}}, "values": {"formation_energy_eV_per_atom": -0.474, "energy_above_hull_meV_per_atom": 0, "cohesive_energy_eV_per_atom": 4.99, "band_gap_eV": 0.0, "states_at_fermi_level_per_eV_per_atom": 0.96, "unenhanced_sommerfeld_coefficient_mJ_per_K2_per_mol_of_atoms": 2.27, "density_g_per_cm3": 4.64, "volume_Å3_per_atom": 18.22, "magnetic_order": "ferromagnetic", "kind_of_order_is_decided_in_this_method": false, "net_moment_μB_per_formula_unit": 0.28, "dimensions_of_bonding": 3, "is_polar": false, "nearest_neighbours_Å": {"Sc–C": 2.28, "Sc–Ag": 2.91}, "neighbours": {"Sc1": "2 C at 2.28 Å (180° apart), 4 Ag at 3.16 Å and 8 Sc at 3.22 Å", "Sc2": "2 C at 2.28 Å (158° apart), 4 Ag (2 at 2.91 and 2 at 3.50 Å) and 9 Sc (8 at 3.22 and 1 at 3.62 Å)", "Ag": "12 Sc (4 at 2.91, 4 at 3.16 and 4 at 3.50 Å)", "C": "6 Sc at 2.28 Å [CSc₆ octahedron]"}, "lowest_mixture_of_other_formulas": [{"formula": "Sc2C", "space_group": "R-3m", "share_of_atoms": 0.6, "formation_energy_eV_per_atom": -0.579, "structure_is_by_analogy": true}, {"formula": "ScAg", "space_group": "Pm-3m", "share_of_atoms": 0.4, "formation_energy_eV_per_atom": -0.266, "structure_is_from": "the Materials Project"}], "energy_above_that_mixture_meV_per_atom": -21}, "notes_on_the_results": {"notes": ["The crystal's relaxation began in space group C2/c with 10 atoms in the primitive cell, and ended within 0.03 Å of the higher symmetry of space group I4/mcm.", "No other structure of this formula was found to lie lower.", "The magnetic order is undecided, since a rougher run with opposed spins, which are slight within the atomic spheres, ended near or below parallel spins and wasn't followed up. DFT often gives a metal weak moments that the real one lacks, so this one's may not be real."]}, "run_times": {"relaxation_and_ground_state": ["The learned potential PET-MAD, first guess at the structure, which DFT may not use (10 atoms): 10 s on 4 vCPUs (AMD EPYC).", "r²SCAN single point, 5 runs (10 atoms): from 10 s (200 k-points, light settings) to 46 s (200 k-points, spin-polarised, light settings) on 4 vCPUs (AMD EPYC), summing to 1.8 min.", "r²SCAN single point, 4 runs (spin-polarised): from 19 s (10 atoms, 200 k-points, light settings) to 36 s (20 atoms, 100 k-points, light settings) on 16 vCPUs (AMD EPYC), summing to 1.7 min.", "r²SCAN relaxation, 2 runs (10 atoms, 6×6×6 k-mesh, spin-polarised, 9 steps): 51 s each on 16 vCPUs (AMD EPYC).", "r²SCAN single point with band energies (10 atoms, 8×8×8 k-mesh, bands at 114 k-points, spin-polarised): 29 s on 16 vCPUs (AMD EPYC).", "Together these used 71 vCPU-minutes."]}}